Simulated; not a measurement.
{"formula": "Bi4GeS7", "space_group": "P-3m1", "property": "band gap under pressure", "method": {"name": "r²SCAN+rVV10, from cells of slightly less and more volume with the shape and atoms relaxed, at 0 K", "program": "dft", "known_error": "In our tests of r²SCAN on nine mostly stiff crystals without moments, the gap's dE/d ln V was on average 1.0 eV from the measured one and its dE/dP 7 meV per GPa, though a soft crystal's error per GPa can be many times that."}, "notes": ["Its molecules, chains or layers are only weakly bound to one another, so the modulus, and any slope per GPa, is rough.", "The remaining notes are on the crystal's structure and ground state.", "The ground state's two gaps alone don't show whether spin–orbit coupling has inverted the bands.", "Without spin–orbit coupling, the gap in r²SCAN+rVV10 of a compound of Pb, Bi or Po can be far wider than the real one, as it is in PbTe and Bi₂Te₃.", "With spin–orbit coupling a gap in r²SCAN+rVV10 is usually too narrow, unless the bands are inverted, so it needn't be nearer the real one than the gap without."], "caution": "Some of these results are doubtful; see the notes after them.", "structure": {"cell": {"a": 3.984, "c": 21.875}, "sites": [["Bi", "2d", "1/3", "2/3", 0.1546], ["Bi", "2d", "1/3", "2/3", 0.4142], ["Ge", "1a", 0, 0, 0], ["S", "1b", 0, 0, 0.5], ["S", "2c", 0, 0, 0.2208], ["S", "2d", "1/3", "2/3", 0.652], ["S", "2d", "1/3", "2/3", 0.9321]], "relaxed_in": "r²SCAN+rVV10", "starting_structure": "a calculated one, made by putting other elements into a structure from the Materials Project or the Crystallography Open Database and relaxing it with the learned potential PET-OMat"}, "values": {"gap_slope_with_pressure_meV_per_GPa": null, "gap_slope_with_log_volume_eV": null, "least_direct_gap_slope_with_log_volume_eV": 4.81, "hydrostatic_bulk_modulus_GPa": 33.7}, "ground_state": {"method": "r²SCAN+rVV10", "program": "dft", "energy_above_hull_meV_per_atom": 55, "band_gap_eV": 0.96, "band_gap_with_spin_orbit_eV": 0.43, "magnetic_order": "none"}, "notes_on_the_results": {"notes": ["With 2% less and more volume (steps of 0.02 in ln V), and the shape and atoms relaxed, the pressure changes by +0.77 and −0.58 GPa, which is a bulk modulus of 33.7 GPa. Each 1% of volume changes a by 0.15% and c by 0.70%.", "The r²SCAN+rVV10 gap changes by −94 meV when squeezed and by +36 meV when stretched. Those make no single slope, as the top of the valence bands moves to another k-point when squeezed. The squeezed side alone gives a dE/d ln V of 4.71 eV and the stretched side 1.80, and neither counts as a result.", "The least direct gap changes by −100 meV when squeezed and by +92 meV when stretched, so its dE/d ln V is 4.81 eV and its dE/dP is −142.8 meV per GPa.", "Spin–orbit coupling more than halves the gap in r²SCAN+rVV10, so these values, which leave it out, may be far off."]}, "run_times": {"this_property": ["r²SCAN+rVV10 relaxation in a fixed cell, 5 runs (12 atoms, 200 k-points): from 10 s (3 steps) to 16 s (5 steps) on 16 vCPUs (AMD EPYC), summing to 65 s.", "r²SCAN+rVV10 single point with band energies, 2 runs (12 atoms, 144 k-points, bands at 27 k-points): 7 s each on 16 vCPUs (AMD EPYC).", "r²SCAN+rVV10 single point with band energies (12 atoms, 36 k-points, bands at 28 k-points): 11 s on 4 vCPUs (AMD EPYC).", "Together these used 22 vCPU-minutes."]}}